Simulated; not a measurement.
{"formula": "In4Se3", "space_group": "Pnnm", "property": "barrier to an atom's migration", "of": {"atom": "Se", "mechanism": "interstitial", "path": "the easiest"}, "method": {"name": "HSE06 in a supercell, on paths from nudged elastic bands in the learned potential PET-MAD", "program": "The DFT code, with UPET 0.3.1 and ASE 3.30 for the paths", "known_error": "In our tests on 21 barriers of charged defects in insulators, nearly all of them vacancies, HSE06 missed the measured one by 0.16 eV on average and was too low in 17, where r²SCAN missed by 0.13 eV; none of those defects was neutral."}, "notes": ["The barrier is the least energy, above the lowest form of one isolated interstitial, at which the hops that were found join into an endless path. The energy to make the interstitial, its binding to other defects, and zero-point motion are left out.", "The supercell has 84 atoms and repeats every 12.3 Å, with the crystal's lattice held. The supercell is neutral, but its interstitial may pass charge to the crystal's bands, and a real one may be charged. The lattice is r²SCAN+rVV10's, and HSE06's own could give another barrier. Nothing is added to HSE06 for the dispersion forces that the ground state's method has.", "The potential's own figures, the hops' lengths and the size corrections come from structures that the learned potential PET-MAD relaxed and DFT didn't. The potential was trained on r²SCAN.", "Each energy has its own size correction, for the strain between the defect and its periodic copies, which the potential finds in a cell of 168 atoms.", "HSE06 samples the supercell's whole zone with a mesh of 2 k-points.", "An element's sites are numbered in the order in which the structure lists them.", "The search follows a limited number of forms and hops, and can miss a lower path.", "Fixed settings of the search for hops, unless a run says otherwise: BFGS relaxes the defect's forms to 0.015 eV/Å or for 150 steps, whichever comes first. Each hop is first relaxed halfway along, in up to 5 of the roomiest ways past the atoms in between. Only hops that may bear on a barrier, and a few more, get a band, by one of those ways. Another way gets one only if its middle lies below that band's top, so a lower way can be missed. A band starts with 5 to 9 images between its ends, and has springs of 1 eV/Å² and the improved tangent. FIRE moves it to 0.3 eV/Å or for 25 steps, and then, with its top image climbing and looser limits for the others, to 0.04 eV/Å or for 80 steps. A band that passes a resting place is split there. A top image that hasn't settled is then moved on its own, by BFGS. A hop is given up if its ends relax to other places, if over 0.12 eV/Å is left on its top image, or if an atom jumps over 2.2 Å between images. In a larger cell BFGS relaxes each form and saddle to 0.01 eV/Å or for 110 steps, with a saddle kept from moving along its unstable mode, or along its band if none is found. It counts as lost there if its fastest atom's distance to one of its 4 nearest neighbours changes by over 0.3 Å. Any band still running 120 minutes into the search is stopped, and so is any relaxation at 180 minutes.", "Fixed settings of the denser bands in PET-MAD: up to 12 hops that still have no saddle, and may decide the easiest path or the barrier that was asked for, get such bands from two starts, and keep the lower. Those have 7 to 35 images between their ends, whatever number the run has set, and springs of 5 eV/Å². FIRE moves them whole for up to 250 steps, and only then do their top images climb, by BFGS. They are given up 220 minutes into the search, and in this potential the search's other two limits on time are 180 minutes longer than usual.", "Fixed settings of DFT's correction of a hop: it takes up to 10 quasi-Newton steps, which start from the potential's force constants and move no atom over 0.2 Å. They end once the next is predicted to change the energy by under 0.02 eV, or 0.06 after the last that is allowed, and that change is added. A saddle whose first forces reach 0.15 eV/Å (rms) is also tested by a step off it, if any step is left. HSE06 takes its own such steps after the semilocal functional's, from that one's geometry and force constants wherever it has settled the cell."], "caution": "Some of these results are doubtful; see the notes after them.", "values": {"barrier_eV": 0.82, "path_crosses_the_crystal": "along c", "hops_calculated_in_DFT": [{"between": "form B and form D", "length_Å": 1.91, "saddle_above_the_lowest_form_eV": 0.82}], "neighbours_of_the_moving_atom": {"at_the_limiting_saddle": "3 In at 2.75 to 3.15 Å and 1 Se at 2.45 Å", "nearest_other_atom_there": "In at 3.30 Å", "nearest_In_there_had_they_not_moved": "2.18 to 3.23 Å"}, "size_correction_in_the_barrier_eV": 0.02, "by_the_learned_potential_alone": {"barrier_eV": 0.78, "energies_along_the_limiting_hop_without_size_correction_eV": [0.22, 0.31, 0.44, 0.51, 0.76, 0.57, 0.5], "limiting_hop_bows_by_Å": 0.5}}, "structure": {"cell": {"a": 12.369, "b": 15.302, "c": 4.099}, "sites": [["In", "4g", 0.0251, 0.1865, 0], ["In", "4g", 0.1048, 0.4253, 0], ["In", "4g", 0.1434, 0.0327, 0], ["In", "4g", 0.1607, 0.7099, 0], ["Se", "4g", 0.3432, 0.4241, 0], ["Se", "4g", 0.3484, 0.0957, 0], ["Se", "4g", 0.3609, 0.7704, 0]], "relaxed_in": "r²SCAN+rVV10", "starting_structure": "a calculated one from the Materials Project"}, "ground_state": {"method": "r²SCAN+rVV10", "program": "dft", "energy_above_hull_meV_per_atom": 9, "magnetic_order": "none"}, "notes_on_the_results": {"notes": ["As the potential relaxes it, without DFT, the interstitial can rest in several forms. Form A is at (0.04, 0.08, 0.21), with 3 In at 2.49 to 2.79 Å and 3 Se at 3.18 to 3.65 Å. Form B, which is 0.22 eV higher, is at (0.04, 0.45, 0.11), with 2 In at 2.46 to 2.82 Å, 2 more In at 3.00 to 3.05 Å and 5 Se at 3.27 to 3.73 Å (1 atom of In has moved 1.6 Å). Form C, which is 0.41 eV higher, is at (0.05, 0.75, 0.20), with 2 In at 2.48 to 2.51 Å, 1 more In at 3.03 Å and 3 Se at 3.09 to 3.36 Å (1 atom of In has moved 1.1 Å). Form D, which is 0.53 eV higher, is at (0.46, 0.03, 0.00), with 4 In at 2.93 to 3.09 Å and 1 Se at 2.36 Å. Form E, which is 0.55 eV higher, is at (0.39, 0.29, 0.29), with 2 In at 2.46 to 2.50 Å and 1 Se at 2.90 Å. Form F, which is 0.59 eV higher, is a pair of Se atoms 2.32 Å apart, in place of one on a site of Se1. Form G is 0.75 eV higher.", "The search found no way from form A onto the endless path that is as low as the path itself, whose forms lie about 0.2 eV or more above that one. That difference is part of the barrier, which therefore suits interstitials that have had time to settle among their forms. One that is already on the path moves more easily. The path also needs 1 other kind of hop, with a lower saddle, which this calculation left to the potential.", "For comparison, r²SCAN+rVV10 by the DFT code puts the limiting saddle 0.75 eV above the same form of the interstitial, with the same correction for the cell's size, where HSE06 has 0.82.", "The interstitial and the saddle were both started with a spin, and ended with none.", "On the interstitial as r²SCAN+rVV10 had relaxed it, HSE06 found forces of 0.06 eV/Å (rms), and took 1 step, which moved atoms by up to 0.04 Å. On the saddle as r²SCAN+rVV10 had relaxed it, HSE06 found forces of 0.07 eV/Å (rms), and took 1 step, which moved atoms by up to 0.11 Å.", "Of 80 candidate hops, the potential has a finished band for 43. The search dropped 13 of the 80 beforehand, for lying over about 5 eV halfway or for sliding to another resting place. With no correction for the cell's size, it has the limiting hop's top at 0.76 eV. The lowest hops that this calculation left to the potential are one from form A to form A, of 1.73 Å along c, with its top at 0.19 eV; one from form B to form B, of 0.87 Å along c, at 0.42 eV; one from form F to form F, of 0.98 Å along c, at 0.57 eV. Those with no finished band include one from form C to form F, in which 3 atoms move, by 2.64, 2.60 and 0.94 Å, whose roughly relaxed middle lies at 0.84 eV.", "For such a defect a potential can be much farther from DFT than for a simple ion in a salt. To the potential this lattice is squeezed, with a mean pressure of 0.7 GPa, which can shift its own values.", "In the supercell the potential has 0.76 eV for the saddle that limits its own easiest path, and on the same structures, with no atom moved, a second potential, PET-OMat, has 0.54 eV.", "The remaining notes are on the crystal's structure and ground state.", "In r²SCAN+rVV10, a gap as narrow as this crystal's is often half the real one, or less."]}, "run_times": {"this_property": ["HSE06 single point (28 atoms, 4 k-points): 18 s on 16 vCPUs (AMD EPYC).", "HSE06 single point, 4 runs (85 atoms, 2 k-points, spin-polarised): 2.9 to 6.3 min each on 32 vCPUs (Intel Xeon), summing to 20 min.", "r²SCAN+rVV10 single point (28 atoms, 4 k-points): 15 s on 4 vCPUs (AMD EPYC).", "r²SCAN+rVV10 single point, 4 runs (85 atoms, 2 k-points, spin-polarised): 37 to 45 s each on 16 vCPUs (AMD EPYC), summing to 2.7 min.", "The learned potential PET-MAD, relaxations and nudged elastic bands for an interstitial's hops, then single points of the smaller cell in PET-OMat (85 atoms, at least 43 paths, minima and saddles relaxed again with 169 atoms): 3.9 h on 16 vCPUs (Intel Xeon).", "The learned potential PET-MAD, finite-difference Hessian to precondition DFT's steps, 2 runs (85 atoms): 66 to 67 s each on 4 vCPUs (AMD EPYC).", "Together these used 73 vCPU-hours."]}}